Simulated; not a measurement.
{"formula": "Ba3Pd2Ag4", "space_group": "C2/m", "property": "Bader charges", "method": {"name": "r²SCAN, with Bader's analysis of the density", "program": "our DFT code", "known_error": "In our tests on over 100 crystals, our DFT code's and VASP's mean charges of an element differed by 0.01 e in the median, and by about 0.3 e at most, in perchlorates, where our DFT code's match a calculation with all the electrons."}, "notes": ["A Bader charge is not an oxidation state: in a salt it's usually smaller, and in an alloy it also counts how the atoms share the space.", "Our own script averages the atoms' charges, and gives any maximum of the density on a bond between two like atoms of a non-metal or metalloid to those atoms.", "Electrons between the atoms, as in an electride, count as an atom's unless the density has a maximum there."], "structure": {"cell": {"a": 12.017, "b": 4.738, "c": 9.294, "beta": 105.8}, "sites": [["Ba", "2a", 0, 0, 0], ["Ba", "4i", 0.3281, 0, 0.3425], ["Pd", "4i", 0.3926, 0, 0.7237], ["Ag", "4i", 0.0497, 0, 0.3821], ["Ag", "4i", 0.2782, 0, 0.9399]], "relaxed_in": "r²SCAN", "starting_structure": "a calculated one from the Alexandria database"}, "values": {"mean_charges_e": {"Ba": 1.29, "Pd": -0.88, "Ag": -0.53}, "mean_basin_volumes_Å3": {"Ba": 27.9, "Pd": 29.5, "Ag": 28.0}}, "ground_state": {"method": "r²SCAN", "program": "our DFT code", "energy_above_hull_meV_per_atom": 33, "magnetic_order": "none"}, "run_times": {"this_property": ["Our DFT code, r²SCAN single point with Bader charges (9 atoms, 432 k-points): 20 s on 16 vCPUs (AMD EPYC)."]}}